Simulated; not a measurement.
{"formula": "YSc3Se6", "space_group": "P2_1/m", "property": "point defect", "of": {"defect": "interstitial Sc"}, "method": {"name": "r²SCAN supercell at one k-point, searched from several starting structures in PBEsol, corrected for its size, and set against HSE06's band edges", "program": "VASP 6.6.1, with our DFT code for the band edges and the permittivity, and pydefect 0.10.1 for the correction"}, "notes": ["Charges from +3 to +1 were calculated, in a supercell of 60 atoms whose images lie 11.4 Å apart. There, at one mean-value k-point, away from Γ, VASP relaxed six defect structures with PBEsol, and then, with r²SCAN, the best at each charge that the defect held. A relaxation stops, often at its first step in the second functional, once it is predicted to gain under 4 meV more in the first or 8 meV in the second, and that gain is counted. One that runs out of steps may have up to 50 meV left. The size correction (after Kumagai and Oba) uses a static permittivity of 18 to 22 by axis.", "Where Sc has a partly filled d or f shell, its levels are less sure, since r²SCAN misplaces such a shell.", "Each charge's spin was chosen at a k-point that splits degenerate levels, and in PBEsol unless another came close there, so a higher one may be the true one. Only its likeliest places were calculated, so a lower one may have been missed. Only the nearest neighbours are listed, so longer bonds may be left out."], "caution": "Some of these results are doubtful; see the notes after them.", "structure": {"cell": {"a": 11.561, "b": 3.909, "c": 11.381, "beta": 112.37}, "sites": [["Y", "2e", 0.0491, 0.25, 0.2056], ["Sc", "2e", 0.1662, 0.25, 0.5957], ["Sc", "2e", 0.437, 0.25, 0.338], ["Sc", "2e", 0.7058, 0.25, 0.9802], ["Se", "2e", 0.1064, 0.25, 0.9684], ["Se", "2e", 0.3923, 0.25, 0.5616], ["Se", "2e", 0.4534, 0.25, 0.113], ["Se", "2e", 0.7418, 0.25, 0.757], ["Se", "2e", 0.7911, 0.25, 0.2385], ["Se", "2e", 0.9264, 0.25, 0.5878]], "relaxed_in": "r²SCAN", "starting_structure": "a calculated one from the Alexandria database"}, "values": {"host_band_gap_eV": 1.17, "stable_charges": [3, 2, 1], "further_charges_may_be_stable": true, "transition_levels": [{"charges": "+3/+2", "above_valence_band_eV": 0.85, "below_conduction_band_eV": 0.32}, {"charges": "+2/+1", "above_valence_band_eV": null, "below_conduction_band_eV": null}], "formation_energy_with_fermi_level_at_valence_band_top_eV": {"+3": -2.75, "+2": -1.91, "+1": null}, "formation_energy_with_fermi_level_in_mid_gap_eV": -1.0, "growth_for_these_energies": {"favours_the_defect": "most", "chemical_potentials_from_elements_at_0_K_eV": {"Sc": -1.88}, "in_equilibrium_with": ["the phases into which the crystal would decompose, in its place", "solid Sc₂Se₃ from the Materials Project", "solid Sc₃Se₄ (structure by analogy)"]}, "opposite_growth": {"chemical_potentials_from_elements_at_0_K_eV": {"Sc": -4.92}, "in_equilibrium_with": ["the phases into which the crystal would decompose, in its place", "elemental Se", "solid Sc₂Se₃ from the Materials Project"], "adds_to_formation_energy_eV": 3.04}, "unpaired_electrons": {"+3": 0, "+2": 1}}, "ground_state": {"method": "r²SCAN", "program": "our DFT code", "energy_above_hull_meV_per_atom": 38, "magnetic_order": "none"}, "notes_on_the_results": {"notes": ["Aligned by the mean electrostatic potential, HSE06's valence-band top lies 0.21 eV below r²SCAN's, and its conduction-band bottom 0.18 eV above r²SCAN's, whose gap is 0.78 eV with the supercell's settings. Unless it is said below, a deep level stays put while those edges move, so its depth changes by that edge's shift.", "The level (+2/+1) isn't given: a further electron may well be held like the one before it, but this method can't show how deeply. It isn't known whether the defect can turn negative. At a charge of +2 the electron has a wide orbital made of the band's own states, so that electron's energy is counted from the conduction-band bottom, and moves with it from r²SCAN to HSE06.", "At a charge of +3, it has 6 Se at 2.57 to 2.88 Å. At a charge of +2, with one unpaired electron and 34% of the atoms' spin on three Sc, it has 6 Se at 2.58 to 2.87 Å.", "These energies put the crystal 38 meV per atom above its competing phases of other formulas, so it is taken as level with them, which narrows the chemical potentials' range or fixes them. From its element at 0 K, whatever else that would form, it costs 1.88 eV less.", "The following capture's numbers are only for information, and aren't settled, since a carrier has a wide orbital, which so small a cell confines. At a charge of +2 the defect can capture a hole from the valence-band top, which frees 0.85 eV. The atoms then move, by 0.7 amu^½ Å in mass-weighted distance, and give 0.12 eV to phonons, so the emission peaks at 0.73 eV. Of that relaxation, 0.09 eV is the correction for the cell's size, mostly for the ions' polarisation beyond it. The motion and its forces are only those within the cell. They relax too little within the cell for the phonons' energy to be told from noise, but by a classical estimate the band is 0.18 eV wide at half its height at 300 K. As it came, that energy is 25 meV, for a Huang–Rhys factor of 4.7, which is only for information. The two states' parabolas cross 1.1 eV up, which is the classical barrier to capture without light. Any error in HSE06's gap passes into these energies.", "Whether a charge more negative than +1 is stable isn't known, since that turns on an energy that this method can't give.", "These numbers aren't settled, and are only for information. With the Fermi level at the valence-band top, the formation energy came out at −0.85 eV or less at a charge of +1 and 0.29 eV or less at 0. A bound isn't a run's energy, but that of the next charge with a weakly bound carrier added.", "With the Fermi level less than 0.95 eV above the valence-band top its energy is below zero, so it would form until it had pushed the Fermi level back.", "The remaining notes are on the crystal's structure and ground state.", "At its size, the gap in r²SCAN is typically 20 to 40% too narrow, by our tests, and can be under half the real one."], "on_the_method": {"known_error": "This sort of defect wasn't checked systematically, but donors' levels deeper than 0.1 eV were 0.4 eV from measured ones on average, and anion vacancies' 0.6 eV; formation energies were 0.5 eV off for Schottky and Frenkel pairs, nearly all in halides, and a like calculation of neutral oxygen vacancies was 0.8 eV off."}}, "run_times": {"this_property": ["Our DFT code, r²SCAN single point (20 atoms, 24 k-points): 44 s on 4 vCPUs (Intel Xeon).", "Our DFT code, HSE06 single point (20 atoms, 48 k-points): 3.9 min on 32 vCPUs (Intel Xeon).", "Our DFT code, r²SCAN single point with band energies (20 atoms, 48 k-points, bands at 4 k-points): 11 s on 16 vCPUs (AMD EPYC).", "Our DFT code, r²SCAN DFPT Γ-point phonons, permittivity and Born charges with their ground state (20 atoms, 90 k-points, further k-points of its own for the field's response): 5.5 min on 16 vCPUs (AMD EPYC).", "pydefect, finite-size charge corrections, 10 runs: 2 to 4 s each on 4 vCPUs, summing to 22 s.", "Its runs, timed or not, include those on the perfect crystal, and any on an element, but not those behind its hull of competing phases."]}}